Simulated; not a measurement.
{"formula": "InV4Se8", "space_group": "R-3m", "property": "magnetic ground state among collinear orders", "method": {"name": "r²SCAN", "program": "dft", "known_error": "On metals of V to Ni other than oxides and halides in our tests, it told rightly whether a magnet has a net moment or is an antiferromagnet in 82 of 96, made strong magnets' net moments 14% too large on average, and gave moments to 13 of 22 that have no magnetic order. Its competing phases and elements may have used any of our builds. Put on one zero, their energies agreed within 0.13 meV per atom in nine of ten, but about one magnetic run in fifty ended in another state."}, "notes": ["The moments are spins alone, and a site's is that within a sphere whose radius is about 0.4 of its atom's shortest bond.", "A label such as V1 counts that element's sites, in the structure's order.", "Plain r²SCAN's moments in the antiferromagnetic metals that we tested were about right where the measured ones are large, but 1 to 2 μB too high where those are about 2 μB or less. Plain r²SCAN also gives moments, small or large, to many metals that have no magnetic order.", "Without a U, r²SCAN can turn an insulating sulfide or selenide with moments into a metal, as r²SCAN did GaV₄S₈ in our tests, though most such metals had no gap in HSE06 either."], "caution": "Some of these results are doubtful; see the notes after them.", "structure": {"cell": {"a": 7.182, "c": 19.974}, "sites": [["In", "3a", 0, 0, 0], ["V", "3b", 0, 0, 0.5], ["V", "9d", 0.5, 0, 0.5], ["Se", "6c", 0, 0, 0.2404], ["Se", "18h", 0.1673, 0.8327, 0.5741]], "relaxed_in": "r²SCAN", "starting_structure": "a calculated one from the Alexandria database"}, "values": {"magnetic_order": "antiferromagnetic", "kind_of_order_is_decided_in_this_method": true, "net_moment_μB_per_formula_unit": 0.0, "site_moments_μB": {"V1": [2.01, -2.01], "V2": [1.64, -1.64], "Se1": [0.19, -0.19], "Se2": [0.12, -0.12]}, "list_of_orders": [{"order": "the ground state's order (spins opposed in none of the V1–V2 pairs at 3.59 Å, none at 6.22 Å and all at 6.93 Å)", "energy_meV_per_magnetic_atom": -13.9}, {"order": "spins opposed in all of the V1–V2 pairs at 3.59 Å, all at 6.22 Å and none at 6.93 Å", "energy_meV_per_magnetic_atom": -4.9}, {"order": "parallel spins", "energy_meV_per_magnetic_atom": 0}, {"order": "spins opposed in all of the V1–V2 pairs at 3.59 Å, all at 6.22 Å and all at 6.93 Å", "energy_meV_per_magnetic_atom": 8.6}]}, "ground_state": {"method": "r²SCAN", "program": "dft", "energy_above_hull_meV_per_atom": 94}, "notes_on_the_results": {"notes": ["By their coarse meshes of k-points, the list's energies can be several meV off.", "The crystal's relaxation moved far from the starting structure.", "The crystal lies 94 meV per atom above another structure of this formula, one built by analogy with a form of GaV₄Se₈, in space group Imm2.", "Spins are parallel out to 6.22 Å, and opposed in all of the V1–V2 pairs at 6.97 Å and in all of the V2–V2 pairs at 6.97 Å. The spins form alternating (001) layers, 6.7 Å apart.", "This is the lowest state found from 14 collinear starts. The list's distances and energies, per V, are from rougher runs with fewer k-points, on the structure relaxed from parallel spins. With the two compared states relaxed and with the full k-points, this state lies 14.9 meV per V below parallel spins. The list leaves out further states, from +18.3 up."]}}